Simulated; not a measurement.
{"formula": "K3MoF6", "space_group": "Fm-3m", "property": "a calculation that gave no result", "of": {"calculation": "magnetocrystalline anisotropy", "settings": {"functional": "r2SCAN", "self-consistent": false}}, "method": {"name": "magnetocrystalline anisotropy, for the crystal as relaxed in r²SCAN+U (U = 2.7 eV on Mo)", "program": "dft"}, "notes": ["The remaining notes are on the crystal's structure and ground state.", "A real form can lie above another if it is made at high pressure or temperature. DFT can also misrank two forms, as r²SCAN puts rutile above anatase, and hcp Co above bcc.", "The gap in r²SCAN+U may be too narrow, but a U on Mo or W can also open a gap in a crystal that is really a metal.", "r²SCAN+U can choose the wrong magnetic order, or give one to a crystal that really has none."], "caution": "The crystal's structure or ground state is in some doubt; see the notes after the results.", "structure": {"cell": {"a": 9.019}, "sites": [["K", "4a", 0, 0, 0], ["K", "8c", 0.25, 0.25, 0.25], ["Mo", "4b", 0.5, 0.5, 0.5], ["F", "24e", 0.2724, 0, 0]], "relaxed_in": "r²SCAN+U (U = 2.7 eV on Mo)", "starting_structure": "a calculated one from the Materials Project"}, "ground_state": {"method": "r²SCAN+U", "program": "dft", "energy_above_hull_meV_per_atom": 55, "magnetic_order": "ferromagnetic", "kind_of_order_is_decided_in_this_method": false}, "notes_on_the_results": {"notes": ["It gave no orbital moments. In r²SCAN the spin moments within atomic spheres are Mo 1.70, F 0.04 μB. This calculation leaves out the U, so its moments and gap differ from the ground state's. The net spin moment gives μ₀M = 0.19 T. Without spin–orbit coupling, and on a rough k-mesh, the gap is about 2.4 eV. The crystal and its order are cubic, so to second order in the coupling no direction is favoured. The fourth-order constant that is left isn't calculated. No orbital moments are given, since they come from second variation, which fails for this crystal. The finest k-mesh has 64 points, with a smearing of 0.05 eV.", "The remaining notes are on the crystal's structure and ground state.", "The crystal lies 55 meV per atom above another structure of this formula, one from our own calculations in space group P2_1/c.", "The magnetic order is undecided, since the lowest states are too close to rank with confidence.", "The gap depends on the order: in r²SCAN+U and on the same k-points, another state, with opposed spins and no net moment, has a gap that is 0.08 eV wider."]}, "run_times": {"this_calculation": ["r²SCAN single point with force-theorem magnetic anisotropy, stopped by an error (10 atoms, 4×4×4 k-mesh, spin-polarised): 11 s on 16 vCPUs (AMD EPYC).", "r²SCAN single point (10 atoms, 4×4×4 k-mesh, spin-polarised): 8 s on 4 vCPUs (AMD EPYC).", "Together these used 3.5 vCPU-minutes."]}}